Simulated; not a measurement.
{"formula": "Na4NiRhO6", "space_group": "C2", "property": "Bader charges", "method": {"name": "r²SCAN+U (U = 2.4 eV on Ni), with Bader's analysis of the density", "program": "our DFT code", "known_error": "In our tests on over 100 crystals, our DFT code's and VASP's mean charges of an element differed by 0.01 e in the median, and by about 0.3 e at most, in perchlorates, where our DFT code's match a calculation with all the electrons."}, "notes": ["Sites are numbered by element in the order of the structure's list, and are given only where an element's atoms differ by 0.05 e or more.", "A range is over the atoms of one site, which the magnetic order or its distortion makes unlike.", "A Bader charge is not an oxidation state: in a salt it's usually smaller, and in an alloy it also counts how the atoms share the space.", "Our own script averages the atoms' charges, and gives any maximum of the density on a bond between two like atoms of a non-metal or metalloid to those atoms.", "The remaining notes are on the crystal's structure and ground state.", "r²SCAN+U can choose the wrong magnetic order, or give one to a crystal that really has none."], "caution": "The crystal's structure or ground state is in some doubt; see the notes after the results.", "values": {"mean_charges_e": {"Na": 0.86, "Ni": 1.39, "Rh": 1.79, "O": -1.1}, "charges_of_unlike_sites_e": {"O1": {"from": -1.15, "to": -1.1}, "O2": -1.08, "O3": -1.11}, "mean_basin_volumes_Å3": {"Na": 7.5, "Ni": 8.3, "Rh": 10.5, "O": 13.4}}, "structure": {"cell": {"a": 5.349, "b": 9.171, "c": 5.584, "beta": 109.24}, "sites": [["Na", "2a", 0, 0, 0], ["Na", "2a", 0, 0.317, 0], ["Na", "2a", 0, 0.661, 0], ["Na", "2b", 0, 0.1575, 0.5], ["Ni", "2b", 0, 0.825, 0.5], ["Rh", "2b", 0, 0.489, 0.5], ["O", "4c", 0.1998, 0.656, 0.7058], ["O", "4c", 0.2556, 0.8466, 0.2929], ["O", "4c", 0.256, 0.9744, 0.7052]], "relaxed_in": "r²SCAN+U (U = 2.4 eV on Ni)", "starting_structure": "a guess, made by putting other elements into another crystal's structure, and relaxing or resizing it with learned potentials"}, "ground_state": {"method": "r²SCAN+U", "program": "our DFT code", "energy_above_hull_meV_per_atom": 26, "magnetic_order": "ferrimagnetic"}, "notes_on_the_results": {"notes": ["The remaining notes are on the crystal's structure and ground state.", "A distortion to a lower symmetry strains the crystal by up to 1.1% and shifts atoms by up to 0.06 Å, which is averaged out in the structure that is given.", "The crystal has moments on Rh, which has no U, and in our tests on such compounds the gap in r²SCAN+U was typically a third of HSE06's.", "The ground state leaves out spin–orbit coupling, which is strong on Rh, and can change or remove the moments, and with them the order and any gap."]}, "run_times": {"this_property": ["Our DFT code, r²SCAN+U single point with Bader charges (24 atoms, 144 k-points, spin-polarised): 82 s on 16 vCPUs (AMD EPYC)."]}}